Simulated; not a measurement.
{"formula": "Rb2TiSb2Se6", "space_group": "C2/m", "property": "spin–orbit splittings at the band edges", "method": {"name": "r²SCAN with spin–orbit coupling", "program": "dft", "known_error": "In our tests on 11 semiconductors with no atom heavier than tellurium, r²SCAN's split-off energies were typically 5% under the measured ones (in Carrier and Wei, arXiv:cond-mat/0403409), while its gaps are usually too narrow, and its spin splittings have had only one test against measurement (Sakano et al., arXiv:1205.3005)."}, "notes": ["The bands, and so the gap, were made self-consistent with spin–orbit coupling, with no atom moved.", "The crystal has an inversion, which with time reversal keeps every level twofold, so no band's spins are split.", "Coordinates of k are in the reciprocal axes of the conventional cell.", "The remaining notes are on the crystal's structure and ground state.", "Without spin–orbit coupling, a narrow gap in r²SCAN+rVV10 of a compound of Sb, Te, Hg or Tl can be too wide as well as too narrow."], "values": {"r²SCAN_gap_without_the_coupling_eV": 0.64, "r²SCAN_gap_with_the_coupling_eV": 0.6, "valence_top_at": "zone-boundary point k = (0.5, 0.5, 0)", "conduction_bottom_at": "zone-boundary point k = (0, 1, 0.5)", "valence_spin_splitting_meV": 0, "valence_spin_splitting_coefficient_α_eV_Å": 0, "conduction_spin_splitting_meV": 0, "conduction_spin_splitting_coefficient_α_eV_Å": 0}, "structure": {"cell": {"a": 6.961, "b": 11.971, "c": 8.366, "beta": 107.38}, "sites": [["Rb", "4g", 0, 0.1741, 0], ["Ti", "2c", 0, 0, 0.5], ["Sb", "4h", 0, 0.3314, 0.5], ["Se", "4i", 0.2389, 0, 0.3143], ["Se", "8j", 0.2225, 0.1522, 0.6886]], "relaxed_in": "r²SCAN+rVV10", "starting_structure": "a calculated one from the Alexandria database"}, "ground_state": {"method": "r²SCAN+rVV10", "program": "dft", "energy_above_hull_meV_per_atom": 20, "magnetic_order": "none"}, "notes_on_the_results": {"notes": ["Without the coupling, neither edge is a threefold level that lies clear of the other bands, so no split-off energy is given."]}, "run_times": {"this_property": ["r²SCAN single point, 2 runs (11 atoms): 5 s (30 k-points) and 10 s (135 k-points) on 4 vCPUs (AMD EPYC).", "r²SCAN single point with band energies, 2 runs (11 atoms, 63 k-points): 5 s (bands at 57 k-points) and 9 s (bands at 137 k-points) on 16 vCPUs (AMD EPYC).", "r²SCAN+SOC single point with band energies (11 atoms, 48 k-points, with a search for the band edges over many further k-points): 25 s on 16 vCPUs (Intel Xeon).", "Together these used 11 vCPU-minutes."]}}